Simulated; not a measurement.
{"formula": "BeBr2·H2O", "space_group": "Cmc2_1", "property": "relaxed structure and formation energy", "method": {"name": "r²SCAN+rVV10", "program": "dft", "known_error": "On molecular and organic crystals with hydrogen in our tests, none with a Hubbard U, it put 14 formation energies 0.1 eV per atom below their measured enthalpies, and made volumes 5% too small, on average. Its competing phases and elements may have used any of our builds. Put on one zero, their energies agreed within 0.13 meV per atom in nine of ten, but about one magnetic run in fifty ended in another state."}, "notes": ["A learned potential took the relaxation's first steps, and DFT finished it. No distortion of lower symmetry was looked for, except any that an order of spins or orbitals brings, so the crystal may be unstable against one.", "The hull is built from a list of measured and predicted phases of these elements, in the same method. Most of those were relaxed by a learned potential and then loosely by DFT, which in a few left the potential's cell as it was.", "The formation energy leaves out zero-point energy, which matters with so much hydrogen.", "The formation energy is relative to hcp Be, O₂ molecules, H₂ molecules and solid Br₂.", "Our list of phases has no other structure of this formula, so none was compared.", "The gap in r²SCAN+rVV10 is typically 20 to 30% too narrow, by our tests."], "structure": {"cell": {"a": 13.322, "b": 6.536, "c": 4.677}, "sites": [["Be", "4a", 0, 0.1444, 0], ["O", "4a", 0, 0.1168, 0.3621], ["H", "8b", 0.0597, 0.184, 0.4619], ["Br", "8b", 0.1364, 0.2644, 0.8457]], "relaxed_in": "r²SCAN+rVV10", "before_relaxation": {"source": "a calculated one from the Alexandria database", "space_group": "Cmc2_1", "cell": {"a": 14.513, "b": 7.248, "c": 4.669}, "sites": [["Be", "4a", 0, 0.1341, 0], ["O", "4a", 0, 0.1046, 0.3638], ["H", "8b", 0.0554, 0.1654, 0.4691], ["Br", "8b", 0.1252, 0.2475, 0.8427]]}}, "values": {"formation_energy_eV_per_atom": -1.124, "energy_above_hull_meV_per_atom": 59, "cohesive_energy_eV_per_atom": 3.52, "band_gap_eV": 4.87, "gap_is_direct": false, "least_direct_gap_eV": 5.12, "density_g_per_cm3": 3.05, "volume_Å3_per_atom": 16.97, "magnetic_order": "none", "dimensions_of_bonding": 1, "is_polar": true, "nearest_neighbours_Å": {"O–H": 1.02, "Be–O": 1.7, "Be–Br": 2.11}, "neighbours": {"Be": "2 O at 1.70 and 1.82 Å (105° apart) and 2 Br at 2.11 Å [BeO₂Br₂ tetrahedron, angles 103 to 119°]", "O": "2 H at 1.02 Å (102° apart) and 2 Be at 1.70 and 1.82 Å (Be–O–Be 117°)", "H": "1 O at 1.02 Å, facing 1 Br at 2.13 Å (O–H···Br 150°)", "Br": "1 Be at 2.11 Å"}, "shortest_distances_of_other_pairs_Å": {"Be–Be": 3.0}, "lowest_mixture_of_other_formulas": [{"formula": "HBr", "space_group": "Cmc2_1", "share_of_atoms": 0.667, "formation_energy_eV_per_atom": -0.264, "structure_is_from": "the Materials Project"}, {"formula": "BeO", "space_group": "P6_3mc", "share_of_atoms": 0.333, "formation_energy_eV_per_atom": -3.022, "structure_is_from": "the Materials Project"}], "energy_above_that_mixture_meV_per_atom": 59}, "notes_on_the_results": {"notes": ["Through its 2 O and 2 Br, Be shares corners with 2 Be (Be–O–Be 117°).", "The strongest bonds, judged by their lengths, form chains, and the shortest contact between those is H–Br at 3.79 Å. Between atoms other than H it is Br–Br at 3.83 Å.", "No moments survive from a start with parallel spins.", "The band gap is indirect, from the zone-boundary point k = (1, 0, 0) to Γ. The least direct gap lies at Γ. Here k is in the reciprocal axes of the conventional cell."]}, "run_times": {"relaxation_and_ground_state": ["The learned potential PET-MAD, first guess at the structure, which DFT may not use (12 atoms): 14 s on 4 vCPUs (AMD EPYC).", "r²SCAN+rVV10 single point (12 atoms, 48 k-points, spin-polarised): 20 s on 4 vCPUs (Intel Xeon).", "r²SCAN+rVV10 relaxation, 2 runs (12 atoms, 48 k-points): 11 s (2 steps) and 22 s (9 steps) on 4 vCPUs (Intel Xeon).", "r²SCAN+rVV10 relaxation (12 atoms, 192 k-points, 2 steps): 15 s on 16 vCPUs (Intel Xeon).", "r²SCAN+rVV10 single point with band energies (12 atoms, 48 k-points, bands at 77 k-points): 8 s on 16 vCPUs (Intel Xeon).", "r²SCAN+rVV10 single point with band energies (12 atoms, 48 k-points, bands at 8 k-points): 12 s on 4 vCPUs (Intel Xeon).", "Together these used 11 vCPU-minutes."]}}